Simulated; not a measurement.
{"formula": "Sr3LaCo2O8", "space_group": "Cm", "property": "a calculation that gave no result", "of": {"calculation": "a fit to the energies of spin orders", "settings": {"transition": "Néel"}}, "method": {"name": "a fit to the energies of spin orders, for the crystal as relaxed in r²SCAN+U (U = 2.3 eV on Co)", "program": "The DFT code for the ground state"}, "notes": ["The remaining notes are on the crystal's structure and ground state.", "The crystal's structure is within 0.1 Å of space group Amm2.", "In our tests on oxides, the gap in r²SCAN with a U missed measured ones by 0.5 eV on average, and was about as often too wide as too narrow.", "r²SCAN+U can choose the wrong magnetic order, or give one to a crystal that really has none.", "With a U, an order of the d orbitals can distort a crystal far more than it really does."], "structure": {"cell": {"a": 12.52, "b": 5.41, "c": 5.368, "beta": 90.03}, "sites": [["Sr", "2a", 0, 0, 0], ["Sr", "2a", 0.2135, 0, 0.4996], ["Sr", "2a", 0.4974, 0, 0.4985], ["La", "2a", 0.7159, 0, 0.9978], ["Co", "2a", 0.3586, 0, 0.9995], ["Co", "2a", 0.8585, 0, 0.4996], ["O", "2a", 0.0116, 0, 0.4974], ["O", "2a", 0.1946, 0, 0.9984], ["O", "2a", 0.5277, 0, 0], ["O", "2a", 0.6997, 0, 0.5016], ["O", "4b", 0.3541, 0.256, 0.2484], ["O", "4b", 0.3556, 0.2558, 0.7499]], "relaxed_in": "r²SCAN+U (U = 2.3 eV on Co)", "starting_structure": "a calculated one from the Materials Project"}, "ground_state": {"method": "r²SCAN+U", "program": "dft", "energy_above_hull_meV_per_atom": 0, "magnetic_order": "antiferromagnetic", "kind_of_order_is_decided_in_this_method": false}, "notes_on_the_results": {"notes": ["The calculation in r²SCAN+U (U = 2.3 eV on Co) gave no ordering temperature. The couplings were to be fitted to the energies of collinear orders. 13 runs were made, in cells of up to 56 atoms, of which 6 are left out, for moments that changed their sizes or directions. The k-meshes have 30 to 60 points. That leaves too few to fix the couplings, so there are no values. Spins that turn over or change size with their order don't follow a Heisenberg model.", "The remaining notes are on the crystal's structure and ground state.", "The crystal's relaxation began in space group Amm2 with 14 atoms in the primitive cell, and didn't keep that symmetry."]}, "run_times": {"this_calculation": ["r²SCAN+U single point, 13 runs (spin-polarised): from 24 s (28 atoms, 60 k-points) to 4.0 min (56 atoms, 30 k-points) on 16 vCPUs (AMD EPYC), summing to 24 min."]}}